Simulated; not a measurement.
{"series": "Loss of vinyl from As(vinyl)Z2 as a radical, in the gas", "what_changes": "the ligand Z, which stays", "about": "These values are gathered from the members' own records, and the series may have further members that aren't given here. A pair of members is compared in the methods that have both. The methods disagree on it if two put it in opposite orders, each by more than any stated margin, and it's otherwise too close to tell if one is within that margin. Signs are counted likewise. A percentage is null where the mean size is within the margin. Agreement between methods doesn't show that they're right.", "quantities": [{"quantity": "the reaction's enthalpy at 298 K, in kJ/mol", "methods_and_checks": ["Single points, in Gaussian bases, on PBE0-D3(BJ) structures, with shared vibrational and spin–orbit terms. CCSD(T) is in a triple-zeta basis, with MP2's correction to quadruple zeta. A member may never have been made. The check that follows covers only the members that are marked as within it. On 36 measured main-group bond enthalpies (nearly all to H, halogens or alkyls, and none of them to Ga or In), ωB97M-V is off by a mean of 10 kJ/mol (3.1%), and passes the marks that were set beforehand."], "members": [{"member": "AsH2(vinyl) (Z = H)", "ωB97M-V": 296.6, "PBE0-D3(BJ)": 293.9, "r²SCAN-D4": 276.8, "ωB97M(2)": 306.2, "CCSD(T)": 297.9}, {"member": "AsMe2(vinyl) (Z = Me)", "ωB97M-V": 306.1, "PBE0-D3(BJ)": 300.5, "r²SCAN-D4": 284.1, "ωB97M(2)": 316.5, "CCSD(T)": 308.7}, {"member": "As(vinyl)3 (Z = vinyl, vinyl)", "ωB97M-V": 280.2, "PBE0-D3(BJ)": 269.8, "r²SCAN-D4": 247.5, "ωB97M(2)": 290.2, "CCSD(T)": 282.4}, {"member": "As(vinyl)Cl2 (Z = Cl)", "ωB97M-V": 291.9, "PBE0-D3(BJ)": 286.6, "r²SCAN-D4": 270.5, "ωB97M(2)": 301.9, "CCSD(T)": 294.3}], "agreement": {"margin": 4.0, "all methods": {"on_each_member's_sign": {"agree": 4, "disagree": 0}, "on_each_pair's_order": {"agree": 5, "disagree": 0, "too_close_to_tell": 1}}, "PBE0-D3(BJ) against ωB97M-V": {"on_each_member's_sign": {"agree": 4, "disagree": 0}, "on_each_pair's_order": {"agree": 6, "disagree": 0}, "mean_difference": -6.0, "mean_absolute_difference_as_percent_of_the_mean_size": 2.0, "mean_absolute_difference_in_changes_between_members_as_percent_of_their_mean_size": 28.4}, "r²SCAN-D4 against ωB97M-V": {"on_each_member's_sign": {"agree": 4, "disagree": 0}, "on_each_pair's_order": {"agree": 6, "disagree": 0}, "mean_difference": -24.0, "mean_absolute_difference_as_percent_of_the_mean_size": 8.2, "mean_absolute_difference_in_changes_between_members_as_percent_of_their_mean_size": 47.7}, "ωB97M(2) against ωB97M-V": {"on_each_member's_sign": {"agree": 4, "disagree": 0}, "on_each_pair's_order": {"agree": 6, "disagree": 0}, "mean_difference": 10.0, "mean_absolute_difference_as_percent_of_the_mean_size": 3.4, "mean_absolute_difference_in_changes_between_members_as_percent_of_their_mean_size": 2.9}, "CCSD(T) against ωB97M-V": {"on_each_member's_sign": {"agree": 4, "disagree": 0}, "on_each_pair's_order": {"agree": 5, "disagree": 0, "too_close_to_tell": 1}, "mean_difference": 2.12, "mean_absolute_difference_as_percent_of_the_mean_size": 0.7, "mean_absolute_difference_in_changes_between_members_as_percent_of_their_mean_size": 5.0}}}, {"quantity": "the length of the bond that breaks, in Å", "methods_and_checks": ["Relaxed in PBE0-D3(BJ), in the DFT code. On 33 measured gas-phase bond lengths, PBE0-D3(BJ) is off by a mean of 0.009 Å (0.5%), and passes the marks that were set beforehand."], "members": [{"member": "AsH2(vinyl) (Z = H)", "PBE0-D3(BJ)": 1.943}, {"member": "AsMe2(vinyl) (Z = Me)", "PBE0-D3(BJ)": 1.94}, {"member": "As(vinyl)3 (Z = vinyl, vinyl)", "PBE0-D3(BJ)": 1.944}, {"member": "As(vinyl)Cl2 (Z = Cl)", "PBE0-D3(BJ)": 1.927}]}]}